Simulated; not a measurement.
{"formula": "Li2TaNbO6", "space_group": "R3", "property": "point defect", "of": {"defect": "N on O's site", "site": ["O", "9b", 0.0466, 0.7029, 0.2817]}, "method": {"name": "HSE06 supercell at one k-point, with the atoms relaxed from where r²SCAN left them after a search in PBEsol, and corrected for its size, with r²SCAN's changes of energy in a larger supercell of 190 atoms", "program": "VASP 6.6.1, with our DFT code for the band gap and the permittivities, and pydefect 0.10.1 for the correction", "known_error": "Only two deep acceptors' levels were checked, which were 0.06 and 0.13 eV deeper than measured; those tests had no larger supercell and no relaxation in the hybrid."}, "notes": ["In such a compound of Nb and Ta, HSE06's gap may be too wide as well as too narrow, and the levels' depths err with it.", "The remaining notes are on the crystal's structure and ground state.", "In a wide-gap oxide of Ti, V, Nb, Ta, Mo or W, the gap in r²SCAN is typically 0 to 15% below the measured edge of absorption, by our tests."], "caution": "Some of these results are doubtful; see the notes after them.", "values": {"host_band_gap_eV": 5.15, "stable_charges": null, "transition_levels": [{"charges": "+3/+2", "above_valence_band_eV": 2.07, "below_conduction_band_eV": 3.09}, {"charges": "+2/-1", "above_valence_band_eV": null, "below_conduction_band_eV": null}]}, "structure": {"cell": {"a": 5.136, "c": 13.84}, "sites": [["Li", "3a", 0, 0, 0], ["Li", "3a", 0, 0, 0.4965], ["Ta", "3a", 0, 0, 0.7152], ["Nb", "3a", 0, 0, 0.2159], ["O", "9b", 0.0456, 0.3437, 0.7814], ["O", "9b", 0.0466, 0.7029, 0.2817]], "relaxed_in": "r²SCAN", "starting_structure": "an ordered model of a disordered alloy, made by putting other elements into a structure from the Materials Project or the Crystallography Open Database and relaxing it with the learned potential PET-OMat"}, "ground_state": {"method": "r²SCAN", "program": "our DFT code", "energy_above_hull_meV_per_atom": 2, "magnetic_order": "none"}, "notes_on_the_results": {"notes": ["Charges from +3 to −1 were calculated, in a supercell of 80 atoms whose images lie 10.3 Å apart. There, at one mean-value k-point, away from Γ, VASP relaxed 88 defect structures with PBEsol, and then, with r²SCAN, the best at each charge that the defect held. A relaxation stops, often at its first step in the second functional, once it is predicted to gain under 4 meV more in the first or 8 meV in the second, and that gain is counted. One that runs out of steps may have up to 50 meV left. The size correction (after Kumagai and Oba) uses a static permittivity of 29 to 41 by axis. Each of two sites of O had its own search through the charges. The numbers here are for the site O2, on which the defect costs least in r²SCAN, to within 0.05 eV, at a charge of +2.", "VASP then relaxed the perfect cell and five of the defect's structures in HSE06, on the same lattice. The perfect cell's atoms moved by up to 0.02 Å, which gained 0.12 eV, and the defect's structures were given the same moves beforehand. The valence-band top is the perfect cell's highest level, moved by r²SCAN's step from its k-point to the true top. The gap of 5.15 eV is HSE06's by our DFT code on r²SCAN's structure, plus the 0.05 eV by which relaxing widened it at the cell's k-point. These values leave out spin–orbit coupling, which narrows the ground state's gap by 0.07 eV.", "The study in r²SCAN has these doubts. The closed shell at a charge of +1 came out unstable beside a stable open one, from whose structure it wasn't started. So a lower form or spin of it may have been missed, and its energy and levels aren't settled. The hybrid started only from its structures, so a level beside a charge of +1 isn't settled here either.", "With r²SCAN, VASP also relaxed the states that are stable or nearly so in a larger supercell, of 190 atoms whose images lie 13.7 Å apart, and corrected them likewise. That changed their energies by +0.05 eV at +3, +0.02 eV at +2, 0.00 eV at +1, 0.00 eV at 0 and 0.00 eV at −1. HSE06 wasn't run in that cell, and its energies at those charges are given the same changes.", "As the Fermi level rises through the gap, the defect's charge seems to go from +3 to +2, then −1. (+3/+2) lies 2.07 eV above the valence-band top and 3.09 eV below the conduction-band bottom. (+2/−1) isn't settled, and came out 2.18 eV above the valence-band top and 2.97 eV below the conduction-band bottom. It takes more than one electron at once (negative U), and there the charge +1 lies 0.41 eV higher and 0 lies 0.26 eV higher.", "Counting from the valence-band top, the study from r²SCAN's energies, in HSE06's gap of 5.10 eV on r²SCAN's structure, has (+3/+2) at 1.88 eV; (+2/−1) at 2.13 eV. Not all of that study's levels are settled.", "At a charge of −1, it has 1 Nb at 1.83 Å, 1 Ta at 2.00 Å and 2 Li at 2.06 to 2.24 Å, where O had 1 Nb at 1.88 Å, 2 Li at 2.07 to 2.28 Å and 1 Ta at 2.09 Å. At a charge of +2, with one unpaired electron and 86% of the atoms' spin on one N and one O, it has 1 O at 1.35 Å and 2 Li at 2.17 to 2.25 Å, where O had 1 Nb at 1.88 Å, 2 Li at 2.07 to 2.28 Å and 1 Ta at 2.09 Å (of which 1 Ta is now 2.48 Å away and 1 Nb is now 2.21 Å away), and lies 0.7 Å off the site, and one O atom has moved 1.0 Å towards the defect's site. At a charge of +3, it has 2 O at 1.45 Å and 1 Li at 2.14 Å, where O had 1 Nb at 1.88 Å, 2 Li at 2.07 to 2.28 Å and 1 Ta at 2.09 Å (of which 1 Li is now 2.52 Å away, 1 Ta is now 3.60 Å away and 1 Nb is now 2.20 Å away), and lies 1.5 Å off the site.", "The defect's own relaxation in HSE06 gained 0.02 eV at +3, 0.02 eV at +2, 0.02 eV at +1, 0.01 eV at 0 and 0.01 eV at −1.", "The following capture's numbers are only for information, and aren't settled, since one of its two states isn't counted as stable. At a charge of 0 the defect can capture an electron from the conduction-band bottom, which frees 3.23 eV. The atoms then move, by 2.3 amu^½ Å in mass-weighted distance, and give 1.29 eV to phonons, so the emission peaks at 1.94 eV. Of that relaxation, 0.39 eV is the correction for the cell's size, mostly for the ions' polarisation beyond it. The motion and its forces are only those within the cell. By the forces that set off that motion, the phonons' mean energy is 65 meV, and so the Huang–Rhys factor is 20. That makes the band 0.68 eV wide at half its height in the cold, and 0.74 eV at 300 K. The two states' parabolas cross 0.73 eV up, which is the classical barrier to capture without light. Any error in HSE06's gap passes into these energies. This capture is at the level (0/−1), 1.92 eV above the valence-band top and 3.23 eV below the conduction-band bottom. That isn't among the levels above, since the state at a charge of 0 misses being stable by 0.26 eV where it comes nearest. In that state, with one unpaired electron and 73% of the atoms' spin on one N, it has 1 Nb at 1.98 Å, 2 Li at 2.08 to 2.35 Å and 1 Ta at 2.11 Å, where O had 1 Nb at 1.88 Å, 2 Li at 2.07 to 2.28 Å and 1 Ta at 2.09 Å.", "The levels on the other site are only for information, and are from r²SCAN's energies in the first supercell, counted from HSE06's valence-band top. On O1 it costs 0.13 eV more in mid-gap, and has (+3/+2) at 1.85 eV; (+2/−1) at 2.18 eV.", "No charge more positive than +3 was calculated, though it may reach one, so a level may be missing. Only the nearest neighbours are listed, so longer bonds may be left out. An element's sites are numbered in the order in which the structure lists them."]}, "run_times": {"this_property": ["Our DFT code, r²SCAN single point (10 atoms, 98 k-points): 5 s on 4 vCPUs (AMD EPYC).", "Our DFT code, HSE06 single point with band energies (10 atoms, 4×4×4 k-mesh, bands at 6 k-points): 18 s on 16 vCPUs (AMD EPYC).", "Our DFT code, r²SCAN single point with band energies (10 atoms, 6×6×6 k-mesh, bands at 4 k-points): 12 s on 4 vCPUs (Intel Xeon Platinum 8488C).", "Our DFT code, r²SCAN DFPT Γ-point phonons, permittivity and Born charges with their ground state (10 atoms, 98 k-points, further k-points of its own for the field's response): 14 s on 16 vCPUs (AMD EPYC).", "pydefect, finite-size charge corrections, 98 runs: 1 to 4 s each on 4 vCPUs, summing to 3.7 min.", "Its runs, timed or not, include those on the perfect crystal, and the semilocal search for the defect's structures."]}}